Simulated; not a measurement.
{"formula": "Rb2EuBr5", "space_group": "Pnma", "property": "orbital make-up of the electronic states", "method": {"name": "r²SCAN+rVV10, with Löwdin's projections of the states", "program": "our DFT code", "known_error": "In our tests on 61 crystals, our DFT code and VASP agreed within 0.05 eV on a centre and 1 point on a share nine times in ten, but another choice of orbitals often changes a share by 10 to 60% of itself, and typically moves a centre by 0.1 eV, or by 0.3 for an early metal's d and 0.7 for a metal's p."}, "notes": ["Our DFT code projects the states on free atoms' orbitals, made orthogonal by Löwdin's method, and our own script averages over energy, so counts and shares are approximate.", "A shell's centre is the mean energy of the middle 80% of its filled states, over all its element's atoms, and its marks are the means around their 10% and 90% points. Its count includes its share of the bonds, so a formally empty shell has one too.", "Energies are from the valence-band top, and states are counted down to −12 eV, or −17 for Rb 4p, Eu 5d and Br 4p. A shell may have gaps between its marks, so its centre is a mean and needn't be a level. Weight in a distant band can pull a mark far out, and the centre too.", "The shares of the highest filled and the lowest empty state are means over any states that are degenerate with them. Those within 0.3 eV can differ, since a flatter band nearby can outweigh that state.", "The rest of the states lies in shells that aren't named, such as most elements' outer s, or in no orbital, as between the atoms. Most metals' empty p shells aren't projected on, so their neighbours' counts and shares take in part of that weight.", "The d shell of Eu is wide enough to take in part of the neighbours' states, so its weight in the filled states can be too high.", "These states are calculated without spin–orbit coupling, which would split Br 4p, Eu 4f and Rb 4p.", "The remaining notes are on the crystal's structure and ground state.", "r²SCAN puts Eu's filled 4f levels too high, which narrows the gap of a compound of divalent Eu or closes it, and its volume can be 5% too small. It also binds trivalent Eu too weakly, by about 0.6 eV for each Eu atom beyond its usual error, in our test against measurement.", "Beside the open 4f shell of trivalent Ce, Eu or Yb, the gap in r²SCAN+rVV10 usually opens at the 4f levels, and was 4 to 8 times too narrow in our tests on five oxides.", "r²SCAN+rVV10 can choose the wrong magnetic order, or give one to a crystal that really has none."], "caution": "The crystal's structure or ground state is in some doubt; see the notes after the results.", "structure": {"cell": {"a": 13.44, "b": 9.4, "c": 8.402}, "sites": [["Rb", "8d", 0.1689, 0.0091, 0.0742], ["Eu", "4c", 0.0044, 0.25, 0.5655], ["Br", "4c", 0.0073, 0.25, 0.9207], ["Br", "4c", 0.1882, 0.25, 0.3903], ["Br", "4c", 0.2949, 0.25, 0.8529], ["Br", "8d", 0.0712, 0.5423, 0.6724]], "relaxed_in": "r²SCAN+rVV10", "starting_structure": "a guess, made by putting other elements into another crystal's structure, and relaxing or resizing it with learned potentials"}, "values": {"filled_shells": {"Rb 4p": {"electrons_per_atom": 6.0, "centre_eV": -8.9, "lower_mark_eV": -9.0, "upper_mark_eV": -8.8}, "Eu 5d": {"electrons_per_atom": 1.6, "centre_eV": null, "lower_mark_eV": null, "upper_mark_eV": -0.9}, "Eu 4f": {"electrons_per_atom": 6.4, "centre_eV": -0.99, "lower_mark_eV": -1.5, "upper_mark_eV": -0.4}, "Br 4p": {"electrons_per_atom": 5.5, "centre_eV": -1.15, "lower_mark_eV": -2.2, "upper_mark_eV": -0.3}}, "shares_within_0.3_eV_of_the_valence_band_top_percent": {"Br 4p": 89, "Eu 4f": 9, "Eu 5d": 1, "the rest": 1}, "shares_within_0.3_eV_of_the_conduction_band_bottom_percent": {"Eu 4f": 63, "Br 4p": 35, "Eu 5d": 1, "the rest": 1}, "shares_of_the_highest_filled_state_percent": {"Br 4p": 87, "Eu 4f": 11, "the rest": 1}, "shares_of_the_lowest_empty_state_percent": {"Eu 4f": 78, "Br 4p": 20, "Eu 5d": 1, "the rest": 1}, "other_spins_edge_below_the_valence_band_top_eV": 0.12, "other_spins_edge_above_the_conduction_band_bottom_eV": 4.43, "top_and_bottom_have_opposite_spins": false}, "ground_state": {"method": "r²SCAN+rVV10", "program": "our DFT code", "energy_above_hull_meV_per_atom": 0, "magnetic_order": "ferromagnetic", "kind_of_order_is_decided_in_this_method": false}, "notes_on_the_results": {"notes": ["Part of Eu 5d lies far down, among the s bands, which pull its lower mark down to −13.4 eV, and can pull its centre too, which comes out at −3.69 eV, so neither is given as a value.", "The highest energy at which Rb 4p holds most of the states is −8.80 eV, and the next band begins 6.00 eV above that.", "The remaining notes are on the crystal's structure and ground state.", "Its Eu has a moment of about 6 μB, which marks it as trivalent, or nearly so. The real trivalent ion has no moment in its ground state, since its orbital moment, which is left out here, cancels its spin. r²SCAN+rVV10 also puts its one empty majority-spin 4f level at or just above the Fermi level, which closes any real gap or makes it far too narrow.", "The magnetic order is undecided, since the lowest states are too close to rank with confidence."]}, "run_times": {"this_property": ["Our DFT code, r²SCAN+rVV10 single point with density of states (32 atoms, 36 k-points, 210-point k-mesh for the density of states, spin-polarised): 3.9 min on 16 vCPUs (AMD EPYC)."]}}